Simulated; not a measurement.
{"formula": "PtS2", "space_group": "P-3m1", "property": "the optical frequencies, with the atoms that move in each", "method": {"name": "lattice dynamics at Γ, starting from the crystal as relaxed in rev-vdW-DF2", "program": "VASP 6.6.1", "run_in": "rev-vdW-DF2", "as_run": ["VASP calculated the vibrations at Γ from displacements in rev-vdW-DF2, for the relaxed crystal."], "in_general": "The harmonic frequencies at the zone centre of the primitive cell are calculated in the ground state's own method and magnetic order, for a metal or an insulator. They leave out the longitudinal shift, anharmonicity and the rest of the zone, so they can't show that a crystal is stable. Against 15 or more crystals' measurements, r²SCAN's and HSE06's highest frequency was typically 2 or 3% off, more if soft. Our DFT code gives the force constants, or VASP the forces on displaced atoms, from which our own scripts take them. The scripts impose the crystal's symmetry and the acoustic sum rule, and find the modes."}, "notes": ["VASP calculated the vibrations at Γ from displacements in rev-vdW-DF2, for the relaxed crystal."], "structure": {"cell": {"a": 3.587, "c": 4.915}, "sites": [["Pt", "1a", 0, 0, 0], ["S", "2d", "1/3", "2/3", 0.2486]], "relaxed_in": "rev-vdW-DF2", "starting_structure": "a measured one from the Crystallography Open Database"}, "values": {"lowest_optical_vibration_at_Γ_in_cm⁻¹": 289, "highest_vibration_at_Γ_without_the_longitudinal_shift_in_cm⁻¹": 326}, "notes_on_the_results": {"notes": ["Optical vibrations at Γ in cm⁻¹, each with the element that has the largest share of its kinetic energy: 289 (×2, 100% S), 298 (×2, 75% S), 316 (75% S), 326 (100% S). In a polar crystal these are the transverse frequencies.", "Each element's frequency in cm⁻¹, if one of its atoms moved in every primitive cell, all in step, with the other atoms held, as a root mean square over sites and directions: Pt 151 and S 284. That leaves out the forces between an atom and its own copies, the nearest 3.6 Å away, so an atom that moved alone could be far faster. The root mean square of all the frequencies at Γ, with the three acoustic ones as zero, is 247 cm⁻¹."]}, "run_times": {"this_calculation": ["VASP, rev-vdW-DF2 forces in one displaced cell for Γ phonons, 3 runs (3 atoms, 864 k-points): 40 to 65 s each on 16 vCPUs, summing to 2.8 min."]}}